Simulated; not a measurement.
{"material": "amorphous Sn₂Ta₂O₉ on GaN", "family": "amorphous insulators on GaN and silicon carbide", "design": {"channel": "GaN", "host": "Ta", "guest": "Sn", "share": 0.5, "nitrogen": 0}, "what": "one cell of amorphous Sn₂Ta₂O₉", "formula": "Sn16Ta16O72", "method": "Quenched from the melt with the learned potential PET-MAD, which also gave the vibrations, and relaxed with its cell in r²SCAN (our DFT code). The gap with vibrations is from one snapshot, so its difference from the gap at rest is noisy. A gap is at Γ. It passes over one filled level for every 20 anions, and up to as many empty ones that are spread over fewer than ten atoms. The optical permittivity is from r²SCAN in VASP.", "check_against_measurements": {"summary": "Barriers for holes were compared with 18 photoemission values from three groups, mostly of simple oxides on GaN. A change of insulator within one group's values was 0.63 eV off, against 1.03 eV for predicting no change, but among the metal oxides alone it was hardly better than predicting no change. Barriers for electrons failed the same check (1.6 eV off, no better than no change), and oxynitrides, the interface's own dipole and the other properties are unchecked.", "properties": {"barrier for holes": {"bar": "missed, with an error in a change of 0.63 eV, where 0.5 was allowed and predicting no change gives 1.03", "least_change_taken_as_resolved": "0.65 eV"}}, "failed": {"barrier for electrons": "an error in a change of 1.63 eV, against a bar of 0.50 and 1.60 for predicting no change"}}, "known_limit": "Against 12 measured cases on GaN and SiC, ten of this method's conduction edges were within about 0.8 eV, as often high as low. MgO's was about 3 eV too low, and that of an oxide of Al and Ti 1.5 eV too high. So a change in the barrier for electrons between insulators was no better than predicting none.", "caveats": ["By our own rule, a cell is partly crystallised if its cations' strongest Bragg peak is over half a perfect crystal's. Glassy ones have 0.15 to 0.4 of it, and some lie between.", "The hybrid's gaps of these glasses can miss those of real films by about 2 eV either way. Silica's is 9.9 eV against a measured 8.9 (Afanas'ev and Stesmans, 2000), and MgO's barriers on GaN are 2.3 eV for holes and 0.1 for electrons, against a measured 1.2 and 2.8 (Supardan and colleagues, 2019)."], "quench_ps": 14.1, "partly_crystallised": false, "density_g_cm3": 6.216, "optical_permittivity_zz": 3.648, "gap_ev": {"r2scan": 2.863, "hse06": 3.918, "dielectric_dependent_pbe0": 4.899, "dielectric_dependent_pbe0_with_vibrations": 4.534}, "cations": {"Sn": {"anions_around": 5.312, "median_bond_angstrom": 2.044}, "Ta": {"anions_around": 5.812, "median_bond_angstrom": 1.983}}, "largest_force_left_ev_angstrom": 0.035, "structure_from_learned_potential": {"lattice_angstrom": [[11.764, 0.0, 0.0], [0.0, 11.764, 0.0], [0.0, 0.0, 11.764]], "sites_fractional": [["O", 0.9954, 0.6025, 0.8663], ["Sn", 0.2482, 0.4221, 0.0063], ["Ta", 0.8887, 0.301, 0.6439], ["Sn", 0.5131, 0.6022, 0.1286], ["O", 0.296, 0.6632, 0.825], ["O", 0.7084, 0.7688, 0.4499], ["O", 0.5162, 0.2823, 0.827], ["Sn", 0.9061, 0.9825, 0.2232], ["Sn", 0.061, 0.7503, 0.3726], ["O", 0.9682, 0.9401, 0.0721], ["O", 0.4393, 0.826, 0.4171], ["O", 0.1869, 0.0429, 0.0545], ["Sn", 0.1531, 0.1247, 0.6577], ["Ta", 0.9321, 0.4482, 0.9242], ["O", 0.1808, 0.7507, 0.2517], ["O", 0.0044, 0.6088, 0.2764], ["O", 0.1307, 0.2352, 0.1968], ["O", 0.1814, 0.858, 0.9168], ["Ta", 0.2358, 0.3403, 0.2898], ["O", 0.2796, 0.4354, 0.1741], ["Ta", 0.3619, 0.2448, 0.8447], ["Sn", 0.556, 0.7241, 0.5108], ["O", 0.5554, 0.8842, 0.9717], ["O", 0.2993, 0.1806, 0.2978], ["O", 0.5211, 0.4966, 0.7026], ["O", 0.2212, 0.8133, 0.4443], ["O", 0.7329, 0.822, 0.8588], ["O", 0.9223, 0.5423, 0.0767], ["O", 0.4348, 0.5287, 0.0025], ["Sn", 0.8331, 0.6791, 0.861], ["O", 0.1231, 0.4079, 0.3709], ["O", 0.7956, 0.9609, 0.6385], ["Ta", 0.5539, 0.832, 0.8175], ["O", 0.9164, 0.3664, 0.2715], ["O", 0.3495, 0.3608, 0.4041], ["O", 0.2411, 0.2396, 0.7411], ["O", 0.4348, 0.0008, 0.5823], ["Sn", 0.2796, 0.9587, 0.8219], ["O", 0.0674, 0.7318, 0.0376], ["O", 0.4101, 0.7071, 0.6002], ["O", 0.9401, 0.8104, 0.259], ["O", 0.3084, 0.2642, 0.9966], ["Ta", 0.7972, 0.9843, 0.7968], ["O", 0.1372, 0.0558, 0.8175], ["O", 0.7897, 0.5215, 0.893], ["O", 0.8511, 0.3239, 0.0143], ["Sn", 0.9785, 0.2917, 0.1417], ["O", 0.1054, 0.7329, 0.7302], ["O", 0.6884, 0.2936, 0.3197], ["Sn", 0.9867, 0.7009, 0.6229], ["O", 0.8745, 0.1464, 0.1555], ["O", 0.9547, 0.3686, 0.7911], ["Ta", 0.3233, 0.8056, 0.2974], ["O", 0.8094, 0.2183, 0.5216], ["O", 0.8634, 0.0208, 0.3781], ["O", 0.9631, 0.8252, 0.5039], ["O", 0.3155, 0.9525, 0.2378], ["O", 0.943, 0.4107, 0.5469], ["O", 0.4238, 0.2761, 0.6143], ["Sn", 0.8033, 0.9023, 0.4756], ["O", 0.8371, 0.748, 0.0264], ["O", 0.0682, 0.3797, 0.0156], ["O", 0.2238, 0.9522, 0.656], ["O", 0.5504, 0.6782, 0.8442], ["O", 0.6153, 0.169, 0.6219], ["Ta", 0.2056, 0.0738, 0.2091], ["Ta", 0.1518, 0.6909, 0.8869], ["Ta", 0.3757, 0.22, 0.4785], ["Ta", 0.7001, 0.8505, 0.046], ["O", 0.4038, 0.8592, 0.7742], ["O", 0.5083, 0.1623, 0.4148], ["Sn", 0.3352, 0.8545, 0.5698], ["O", 0.3803, 0.0844, 0.8589], ["O", 0.942, 0.932, 0.8438], ["Sn", 0.5786, 0.3407, 0.6781], ["O", 0.6624, 0.0175, 0.4698], ["Sn", 0.8275, 0.1577, 0.9855], ["O", 0.622, 0.9953, 0.7784], ["O", 0.9968, 0.144, 0.9684], ["O", 0.2356, 0.1455, 0.5116], ["Sn", 0.4284, 0.5548, 0.8273], ["O", 0.7445, 0.922, 0.177], ["O", 0.4092, 0.7028, 0.2138], ["Ta", 0.6533, 0.458, 0.3709], ["O", 0.8162, 0.142, 0.8122], ["O", 0.0782, 0.0159, 0.2724], ["O", 0.7947, 0.518, 0.3899], ["O", 0.0404, 0.6157, 0.4879], ["O", 0.6299, 0.7182, 0.1044], ["O", 0.5942, 0.8374, 0.6439], ["Ta", 0.958, 0.6829, 0.1314], ["O", 0.5887, 0.4917, 0.2261], ["O", 0.8392, 0.6928, 0.6936], ["O", 0.3196, 0.4215, 0.846], ["Ta", 0.588, 0.0116, 0.6152], ["Ta", 0.0565, 0.998, 0.9558], ["Sn", 0.9652, 0.4767, 0.388], ["O", 0.747, 0.3515, 0.6985], ["O", 0.7513, 0.0071, 0.9704], ["O", 0.9991, 0.1787, 0.6422], ["O", 0.6162, 0.3532, 0.5031], ["O", 0.187, 0.5731, 0.9883], ["O", 0.5677, 0.5713, 0.4451], ["Ta", 0.6713, 0.2003, 0.4453]]}, "structure_after_r2scan": {"lattice_angstrom": [[11.733, -0.209, -0.188], [-0.209, 11.499, 0.029], [-0.188, 0.029, 11.782]], "sites_fractional": [["O", 0.9804, 0.6272, 0.8501], ["Sn", 0.2622, 0.4385, 0.9928], ["Ta", 0.8957, 0.2966, 0.649], ["Sn", 0.4976, 0.6005, 0.1329], ["O", 0.2946, 0.6741, 0.8519], ["O", 0.6941, 0.7561, 0.4651], ["O", 0.5297, 0.3219, 0.8169], ["Sn", 0.9136, 0.9821, 0.2268], ["Sn", 0.0561, 0.7507, 0.3837], ["O", 0.9795, 0.9293, 0.0766], ["O", 0.4294, 0.7938, 0.4474], ["O", 0.1933, 0.0466, 0.068], ["Sn", 0.1498, 0.1247, 0.6552], ["Ta", 0.9671, 0.4556, 0.9238], ["O", 0.1776, 0.7443, 0.2647], ["O", 0.9965, 0.6093, 0.2807], ["O", 0.1289, 0.2337, 0.2123], ["O", 0.1813, 0.8687, 0.9124], ["Ta", 0.2364, 0.3518, 0.2884], ["O", 0.2779, 0.4427, 0.1668], ["Ta", 0.3717, 0.2701, 0.8134], ["Sn", 0.552, 0.6866, 0.5395], ["O", 0.5594, 0.8866, 0.9787], ["O", 0.3079, 0.192, 0.3016], ["O", 0.5453, 0.5331, 0.6631], ["O", 0.2151, 0.8097, 0.458], ["O", 0.7297, 0.8164, 0.8625], ["O", 0.9425, 0.5414, 0.0766], ["O", 0.4074, 0.5425, 0.0044], ["Sn", 0.8127, 0.6647, 0.8578], ["O", 0.1259, 0.4235, 0.3633], ["O", 0.7817, 0.9545, 0.6381], ["Ta", 0.5496, 0.8363, 0.8266], ["O", 0.9111, 0.3552, 0.2824], ["O", 0.3514, 0.3747, 0.4088], ["O", 0.2354, 0.2561, 0.7235], ["O", 0.4324, 0.9898, 0.5841], ["Sn", 0.2843, 0.9769, 0.8246], ["O", 0.0957, 0.7156, 0.0386], ["O", 0.3859, 0.6815, 0.628], ["O", 0.9447, 0.8101, 0.2618], ["O", 0.3185, 0.2833, 0.9644], ["Ta", 0.8024, 0.9791, 0.7967], ["O", 0.1443, 0.0708, 0.8245], ["O", 0.8043, 0.5023, 0.8965], ["O", 0.8631, 0.3271, 0.0143], ["Sn", 0.9789, 0.2964, 0.1505], ["O", 0.1163, 0.7342, 0.7157], ["O", 0.6787, 0.2859, 0.3159], ["Sn", 0.9741, 0.697, 0.6312], ["O", 0.8814, 0.142, 0.1534], ["O", 0.9696, 0.3659, 0.7924], ["Ta", 0.3226, 0.7993, 0.3148], ["O", 0.8051, 0.2164, 0.5239], ["O", 0.8585, 0.0146, 0.3786], ["O", 0.955, 0.8238, 0.5106], ["O", 0.3189, 0.9533, 0.2635], ["O", 0.9575, 0.4007, 0.549], ["O", 0.4257, 0.2878, 0.6239], ["Sn", 0.7943, 0.8935, 0.4749], ["O", 0.8411, 0.7398, 0.0308], ["O", 0.0769, 0.3701, 0.0299], ["O", 0.2221, 0.9569, 0.6614], ["O", 0.5469, 0.6748, 0.849], ["O", 0.6134, 0.1657, 0.6221], ["Ta", 0.2106, 0.0742, 0.2232], ["Ta", 0.1455, 0.6985, 0.8761], ["Ta", 0.3733, 0.2297, 0.4818], ["Ta", 0.7062, 0.8426, 0.0504], ["O", 0.3968, 0.8622, 0.7812], ["O", 0.4981, 0.1604, 0.424], ["Sn", 0.3287, 0.8427, 0.5885], ["O", 0.3953, 0.1062, 0.8347], ["O", 0.9475, 0.9278, 0.8418], ["Sn", 0.592, 0.3595, 0.6674], ["O", 0.6545, 0.012, 0.4663], ["Sn", 0.8335, 0.1612, 0.9816], ["O", 0.6238, 0.991, 0.7796], ["O", 0.9997, 0.1402, 0.9658], ["O", 0.2337, 0.1494, 0.5098], ["Sn", 0.4182, 0.5834, 0.7718], ["O", 0.75, 0.9181, 0.1799], ["O", 0.4076, 0.7075, 0.2222], ["Ta", 0.6494, 0.4531, 0.3608], ["O", 0.8191, 0.1421, 0.8076], ["O", 0.0829, 0.0121, 0.2859], ["O", 0.7921, 0.5147, 0.392], ["O", 0.0312, 0.6139, 0.4973], ["O", 0.6255, 0.7103, 0.103], ["O", 0.5782, 0.8215, 0.6538], ["Ta", 0.9733, 0.6875, 0.1299], ["O", 0.5833, 0.4825, 0.2136], ["O", 0.8219, 0.6896, 0.689], ["O", 0.3306, 0.4444, 0.8129], ["Ta", 0.588, 0.0052, 0.6146], ["Ta", 0.0634, 0.9972, 0.9601], ["Sn", 0.9633, 0.4745, 0.392], ["O", 0.7587, 0.3628, 0.6918], ["O", 0.7625, 0.0021, 0.968], ["O", 0.9915, 0.1613, 0.6413], ["O", 0.6151, 0.352, 0.4967], ["O", 0.137, 0.5274, 0.9152], ["O", 0.5542, 0.563, 0.4252], ["Ta", 0.6672, 0.1931, 0.4453]]}, "run_times": ["r²SCAN and HSE06 on the channel's crystal in our DFT code (4 atoms): 11 s on 16 vCPUs (Intel Xeon).", "melt, quench and vibrations of the glass with PET-MAD, 6 runs (104 atoms): 1,680 to 3,561 s each on 4 vCPUs (AMD EPYC).", "r²SCAN relaxation of the glass in our DFT code, 6 runs (104 atoms): 320 to 1,345 s each on 16 vCPUs (Intel Xeon).", "levels of the glass in our DFT code, once with HSE06 and twice with dielectric-dependent PBE0, 6 runs (104 atoms): 347 to 1,735 s each on 16 vCPUs (Intel Xeon).", "melt and quench of the insulator on the channel with PET-MAD, 10 runs (281 atoms): 1,075 to 1,643 s each on 16 vCPUs (AMD EPYC).", "r²SCAN relaxation of the stack in our DFT code, 10 runs (371 atoms): 473 to 1,008 s each on 16 vCPUs (Intel Xeon)."]}